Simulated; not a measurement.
{"formula": "SrCl2", "space_group": "Fm-3m", "property": "the electronic and static permittivities, Born charges and optical vibrations at Γ", "method": {"name": "the dielectric response, starting from the crystal as relaxed in PBE", "program": "our DFT code", "run_in": "PBE", "as_run": ["Our DFT code calculated the response to a field and the vibrations at Γ by perturbation theory in PBE, for the relaxed crystal."], "by_quantity": ["birefringence: PBE, of the electrons alone, at long wavelengths; in size", "refractive index: PBE, of the electrons alone, at long wavelengths"], "in_general": "Perturbation theory gives the electronic permittivity and, except in most magnets, the Born charges. Where it can't take the ground state's functional, another stands in. Harmonic vibrations give the ions' part. Against measurements, r²SCAN's electronic permittivity was typically 5% off (HSE06's 2%), at worst 31% high or 66% low, and the top frequency 3%. Across 120 crystals, r²SCAN's static permittivity was typically 4% off below 20, and 21% above. Our DFT code gives the electrons' response and force constants. A repeat uses VASP. Our own scripts take slopes where runs give only forces or Berry phases, impose symmetry and sum rules, find the modes, and apply Gonze and Lee's formulas."}, "notes": ["Our DFT code calculated the response to a field and the vibrations at Γ by perturbation theory in PBE, for the relaxed crystal."], "values": {"electronic_permittivity": 2.88, "static_permittivity": 8.6, "refractive_index": 1.696, "birefringence": 0, "lowest_optical_vibration_at_Γ_in_cm⁻¹": 126, "highest_vibration_at_Γ_without_the_longitudinal_shift_in_cm⁻¹": 171, "highest_vibration_at_Γ_with_the_longitudinal_shift_in_cm⁻¹": 217}, "structure": {"cell": {"a": 7.041}, "sites": [["Sr", "4a", 0, 0, 0], ["Cl", "8c", 0.25, 0.25, 0.25]], "relaxed_in": "PBE", "starting_structure": "a measured one from the Crystallography Open Database"}, "notes_on_the_results": {"notes": ["Electronic permittivity ε∞, with the ions held: 2.88. Well below the gap and above the vibrations, the mean gives a refractive index of 1.696.", "Born charges in e, as means over directions: Sr +2.50, Cl −1.25.", "Static permittivity, with the ions free and the cell held: 8.55. The ions' part comes from the vibration at 126 cm⁻¹, whose kinetic energy is 55% Cl and 45% Sr.", "Optical vibrations at Γ, without the longitudinal shift, in cm⁻¹: 126* (×3), 171 (×3). Those marked * are infrared-active. The lowest one's kinetic energy is 55% Cl and 45% Sr, and the highest one's 100% Cl. With the field that a long polar wave brings, the highest frequency in any direction is 217 cm⁻¹, and that vibration's kinetic energy is 55% Cl and 45% Sr."]}, "run_times": {"this_calculation": ["Our DFT code, PBE DFPT Γ-point phonons, permittivity and Born charges with their ground state (3 atoms, 5×5×5 k-mesh, 6×6×6 k-mesh for the field's response in a reduced basis): 10 s on 4 vCPUs (Intel Xeon)."]}}